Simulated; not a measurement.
{"formula": "EuRu4Sb12", "space_group": "Im-3", "property": "relaxed structure and ground state", "method": {"name": "r²SCANh", "program": "dft", "in_general": "The crystal is relaxed with density functional theory in a plane-wave PAW code, using r²SCANh, a hybrid of r²SCAN with a tenth of exact exchange, with spin. DFT starts from a learned potential's guess (PET-MAD or PET-OMat) where that lies near the starting structure, and from the starting structure too where the guess goes far. A few collinear magnetic orders are tried wherever a moment survives, and the relaxation keeps the starting symmetry unless such an order lowers it. All this is at 0 K, for perfectly ordered crystals, without zero-point energy, spin–orbit coupling, a Hubbard U or long-range dispersion forces. Here r²SCAN relaxes each crystal first and searches its magnetic orders. r²SCANh then relaxes it again on a coarser k-mesh, and its energy is corrected to the usual mesh by the change that r²SCAN shows between the two. That leaves an error of about 2 meV per atom in an insulator, and up to 20 in a metal. Where both functionals give a crystal no moments and a gap of over 0.15 eV, and r²SCAN shows that the coarser mesh displaces its structure, that is corrected in the same way."}, "notes": ["Eu's 4f electrons are in the valence. Functionals often place such levels poorly, and we haven't tested r²SCANh on them.", "r²SCANh began from r²SCAN's result, and ran on a coarser k-mesh. Its energy is corrected to the usual mesh by the change that r²SCAN shows between the two, which in a metal leaves it uncertain by 5 to 20 meV per atom."], "structure": {"cell": {"a": 9.307}, "sites": [["Eu", "2a", 0, 0, 0], ["Ru", "8c", 0.25, 0.25, 0.25], ["Sb", "24g", 0, 0.1584, 0.3432]], "relaxed_in": "r²SCANh", "starting_structure": "a calculated one from the Materials Project", "before_relaxation": {"space_group": "Im-3", "cell": {"a": 9.341}, "sites": [["Eu", "2a", 0, 0, 0], ["Ru", "8c", 0.25, 0.25, 0.25], ["Sb", "24g", 0, 0.1584, 0.3419]]}}, "values": {"volume_Å3_per_atom": 23.71, "density_g_per_cm3": 8.31, "formation_energy_eV_per_atom": -0.419, "band_gap_eV": 0.0, "magnetic_order": "ferromagnetic", "net_spin_moment_μB_per_formula_unit": 7.0, "largest_atomic_spin_moment_μB": 6.94}, "notes_on_the_results": {"notes": ["Relaxed EuRu₄Sb₁₂: space group Im-3, 17 atoms in the primitive cell, 23.71 Å³ per atom, 8.31 g/cm³", "Neighbours: Eu has 12 Sb at 3.52 Å. Ru has 6 Sb at 2.63 Å [octahedron, angles 84 to 96°]. Sb has 2 Ru at 2.63 Å (125° apart), 2 Sb at 2.92 and 2.95 Å and 1 Eu at 3.52 Å [4 more Sb at 3.50 Å].", "Formation energy: −0.419 eV per atom, from distorted bcc Eu (space group Cmme, antiferromagnetic in the lowest state that our search found in r²SCANh), hcp Ru (space group P6_3/mmc) and rhombohedral Sb (space group R-3m).", "Magnetism: undecided, since r²SCANh can't rank its best parallel and opposed orders. The results here are for the one that is ferromagnetic, with a net moment of 7.00 μB per formula unit (μ₀M = 0.202 T). The moments within atomic spheres, whose radii are about 0.4 of each atom's shortest bond and so grow with it, are Eu 6.94 μB. r²SCAN searched the magnetic orders from three collinear starts, and its best with opposed spins was then relaxed in r²SCANh too. In r²SCANh that lies 26 meV per Eu above parallel spins, give or take 340 on these k-meshes, which is too little to rank them. In r²SCAN itself, the best order with opposed spins lies 3.8 meV per Eu above parallel spins.", "r²SCAN had relaxed the crystal to 23.97 Å³ per atom.", "Band gap (r²SCANh): none, so it is a metal. The run keeps the crystal's symmetry, so it would miss a gap that needs orbitals or charges to order."]}, "run_times": {"this_calculation": ["r²SCAN single point, 5 runs (spin-polarised): from 12 s (17 atoms, 2×2×2 k-mesh) to 72 s (17 atoms, 108 k-points, light settings) on 4 vCPUs (Intel Xeon), summing to 3.5 min.", "r²SCAN single point, 7 runs (spin-polarised): from 8 s (17 atoms, 128 k-points, light settings) to 58 s (34 atoms, 64 k-points, light settings) on 16 vCPUs, summing to 3.1 min.", "r²SCAN relaxation (17 atoms, 5×5×5 k-mesh, spin-polarised, 5 steps): 17 s on 16 vCPUs (AMD EPYC).", "r²SCANh single point, 2 runs (17 atoms, 2×2×2 k-mesh, spin-polarised): 58 to 64 s each on 16 vCPUs (AMD EPYC).", "r²SCANh single point (34 atoms, 4 k-points, spin-polarised): 2.2 min on 32 vCPUs (AMD EPYC).", "PBEsol+U single point, 4 runs (spin-polarised): from 9 s (17 atoms, 2×2×2 k-mesh) to 25 s (34 atoms, 4 k-points) on 4 vCPUs (Intel Xeon), summing to 62 s.", "PBEsol+U search for the lowest filling of the orbitals, 2 runs (spin-polarised, light settings): 18 s (17 atoms, 2×2×2 k-mesh) and 57 s (34 atoms, 4 k-points) on 4 vCPUs (Intel Xeon).", "r²SCANh single point (34 atoms, 4 k-points, spin-polarised): 28 s on 32 vCPUs (AMD EPYC).", "r²SCANh relaxation (34 atoms, 4 k-points, spin-polarised, 4 steps): 42 s on 32 vCPUs (AMD EPYC).", "r²SCANh relaxation (17 atoms, 2×2×2 k-mesh, spin-polarised, 5 steps): 4.9 min on 16 vCPUs (AMD EPYC).", "Together these used 4.9 vCPU-hours."]}}